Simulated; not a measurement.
{"formula": "CaAgAsO4", "space_group": "Cmcm", "property": "quasiparticle band gap", "method": {"name": "G₀W₀ from r²SCAN with the DFT code's correction for the incomplete basis, without phonons or spin–orbit coupling, but for the values that name the coupling", "program": "The DFT code, with the basis correction from", "known_error": "In our tests on 29 compounds of Ag, G₀W₀ from r²SCAN with the basis correction and the self-energy's diagonal alone missed 16 measured band gaps by 0.2 eV on average (by 7% in the median) and by 0.4 at worst, and was too wide in 4 and too narrow in 12. It lay from 0.27 eV below to 0.70 eV above the 13 measured optical gaps, which excitons can lower, and differed from them by 9% in the median. Spin–orbit coupling was included in those tests."}, "notes": ["For the gap with spin–orbit coupling, each band edge is moved as the coupling moves it in r²SCAN.", "Excitons absorb light below this gap: by some tens of meV in a covalent semiconductor, by up to several tenths of an eV in an oxide, and by 1 to 4 eV where molecular ions or separate groups, such as NO₂⁻ or VO₄³⁻, hold them.", "Coordinates of k are in the reciprocal axes of the conventional cell."], "structure": {"cell": {"a": 5.834, "b": 9.414, "c": 7.067}, "sites": [["Ag", "4c", 0, 0.3139, 0.25], ["Ca", "4a", 0, 0, 0], ["As", "4c", 0, 0.6531, 0.25], ["O", "8f", 0, 0.2415, 0.5581], ["O", "8g", 0.2337, 0.5437, 0.25]], "relaxed_in": "r²SCAN", "starting_structure": "a calculated one from the Materials Project"}, "values": {"band_gap_eV": 4.11, "gap_type": "indirect", "valence_top_at": "zone-boundary point k = (0, 1, 0.5)", "conduction_bottom_at": "Γ", "least_direct_gap_eV": 5.1, "least_direct_gap_at": "Γ", "numerical_error_eV": 0.29, "quasiparticle_weight_at_valence_top": 0.78, "quasiparticle_weight_at_conduction_bottom": 0.84, "gap_between_the_same_states_in_r²SCAN_eV": 1.91, "gap_between_the_same_states_with_bare_exchange_eV": null, "band_gap_with_spin_orbit_eV": 4.09, "least_direct_gap_with_spin_orbit_eV": 4.98}, "ground_state": {"method": "r²SCAN", "program": "dft", "energy_above_hull_meV_per_atom": 0, "band_gap_eV": 1.91, "magnetic_order": "none"}, "notes_on_the_results": {"notes": ["On 36 k-points, with the screening and the empty bands cut off at 100 eV, G₀W₀'s gap is an unconverged 3.44 eV between the final edge states. Extrapolating the mesh, from 24 and 36 points, changes that by −0.04 eV. The DFT code's own correction for the incomplete basis, taken from two further runs on that finer mesh, one without it and one with it and with the program's own choice of bands and screening cutoff, changes it by +0.71 eV. An edge lies between the mesh's points, where the correction is interpolated. The numerical error is about ±0.29 eV, mostly from the basis. The basis's share of that error isn't measured for this crystal, but is taken as 40% of the correction, and at least 0.25 eV.", "An edge lies at a k-point that only the coarser mesh has, so the gap with bare exchange isn't given.", "G₀W₀ more than doubles r²SCAN's gap, so it depends more than usual on that start. In our tests on 14 such crystals (with an extrapolated basis), a start from HSE06 gave 0.1 to 1.3 eV more, with a median of 0.45.", "The compact d levels of Ag converge very slowly with the basis in GW, so where they form a band edge, the gap rests on the DFT code's correction for that basis, and may be off by a few tenths of an eV.", "As is usual, this G₀W₀ takes only the self-energy's diagonal, and linearises the quasiparticle equation. The weights Z are from the runs without the basis correction.", "The DFT code gives the quasiparticle levels and their correction for the basis, and our own scripts extrapolate them in k-points and interpolate them onto a denser mesh of k-points."]}, "run_times": {"this_property": ["G₀W₀@r²SCAN quasiparticle energies with their ground state (14 atoms, 24 k-points, 509 bands, 100 eV screening cutoff): 33 s on 4 vCPUs (AMD EPYC).", "G₀W₀@r²SCAN quasiparticle energies with their ground state (14 atoms, 36 k-points, 509 bands, 100 eV screening cutoff): 10 s on 16 vCPUs (AMD EPYC).", "r²SCAN single point with band energies, 2 runs (14 atoms, 48 k-points): 6 s (bands at 1 k-point) and 8 s (bands at 12 k-points) on 4 vCPUs (AMD EPYC).", "G₀W₀@r²SCAN quasiparticle energies without the basis correction, with their ground state (14 atoms, 36 k-points, 509 bands, 100 eV screening cutoff): 1.8 min on 4 vCPUs (Intel Xeon).", "G₀W₀@r²SCAN quasiparticle energies with the basis correction, with their ground state (14 atoms, 36 k-points, 334 bands, 100 eV screening cutoff): 1.9 min on 4 vCPUs (Intel Xeon).", "r²SCAN+SOC single point with band energies (14 atoms, 48 k-points, with a search for the band edges over many further k-points): 14 s on 16 vCPUs (AMD EPYC).", "Together these used 24 vCPU-minutes."]}}